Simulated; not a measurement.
{"material": "Pd(111) on WO₃(−101) (monoclinic tungsten trioxide structure)", "family": "metal films on oxides and halides", "design": {"metal": "Pd(111)", "substrate": "WO3(-101)"}, "interface": "Pd(111) on WO₃(−101) (monoclinic tungsten trioxide structure)", "metal_structure": "fcc", "model": "A clean film on a clean face, at 0 K. It is strained to a common cell with at least six of its atoms to a layer, and never to a smaller one or a multiple of that, even where the two lattices match, so it usually meets the face at many different sites. The work of adhesion is the work to part them, or twice the metal's surface energy if that is less. The contact angle follows from it by the Young–Dupré equation.", "method": "r²SCAN+rVV10 with PAW at 450 eV, in the DFT code. The learned potential PET-MAD searched for the face's reconstruction and the film's placing, and DFT relaxed the lowest that it found, with the ceramic's lower half held and the film's outer layers rigid. There is no dipole correction. Each material's crystal and surface energy, and an insulator's band edges, were calculated once beforehand, and aren't among this design's timed runs.", "check_against_measurements": {"summary": "The work of adhesion was compared with published wetting, mostly read at second hand (Harding 1970, Ogino 1973, Li 1992, Gladkikh 2015, and others). Nearly all is of liquid drops, whose works were divided by 0.78, the median ratio of the liquids' measured tensions to the calculated surface energies. On 46 pairs, changes were 0.73 J/m² off, against 0.84 for predicting none, but changes of substrate alone were no better than predicting none, and Fe, Co and Ni on silica came out about 1 J/m² too low. So the least change is supported only for a change of metal. A single contact angle, fitted to all pairs, does better, at 0.60. Pairs that reacted in the laboratory were left out, though some are allowed here, such as Ti on MgO. The angle was not scored, and the height and the barrier are unchecked. Three pairs that were found later, on Y₂O₃ and BaTiO₃, were missed by 0.4 to 0.6 J/m², and leave those figures nearly as they are. Only 16 of the listed crystals were compared, so the rest are unchecked, as are films of Sb, Bi and compounds.", "properties": {"work of adhesion": {"bar": "missed, with an error in a change of 0.73 J/m² where at most 0.45 was allowed, and 73% of signs right where 80% were needed", "least_change_taken_as_resolved": "0.8 J/m²"}}, "failed": {"a work of adhesion's change between two substrates": "an error in a change of 0.68 J/m², against a bar of 0.45 and 0.60 for predicting no change"}}, "warnings": ["A barrier below about 1 eV may be no barrier at all, since r²SCAN's Fermi level stops near its own conduction edge, which lies up to 0.8 eV below HSE06's.", "There is no Hubbard U, and no spin unless the metal is a magnet, so electrons that pass to the oxide's cations are poorly described."], "work_of_adhesion_J_per_m2": 0.55, "work_to_part_J_per_m2": 0.55, "work_to_part_before_sides_relax_J_per_m2": 0.82, "work_to_part_by_PET_MAD_J_per_m2": 0.54, "given_back_as_sides_relax_J_per_m2": {"film": 0.01, "ceramic": 0.25}, "contact_angle_degrees": 135, "metal_surface_energy_J_per_m2": 1.89, "ceramic_surface_energy_mean_of_both_faces_J_per_m2": 0.78, "first_layer_above_highest_ceramic_atom_angstrom": 1.8, "first_layer_to_nearest_ceramic_atom": {"Pd–W": {"least_angstrom": 3.71, "mean_angstrom": 4.34, "film_atoms": 17, "film_atoms_near_the_least": 7, "near_means_within_angstrom": 0.35}, "Pd–O": {"least_angstrom": 2.05, "mean_angstrom": 3.0, "film_atoms": 17, "film_atoms_near_the_least": 7, "near_means_within_angstrom": 0.35}}, "in_the_top_angstrom_of_a_cell_of_the_bare_face": "2 O", "area_angstrom2": 113.3, "film_principal_strains": [0.0297, -0.0134], "angle_as_laid_between_film_shortest_in_plane_bond_and_face_shortest_repeat_degrees": 18.9, "k_mesh": [4, 2, 1], "electron_barrier_with_HSE06_edges_eV": 0.1, "ceramic_HSE06_gap_on_its_mesh_eV": 3.1, "barrier_range_over_the_middle_atoms_eV": 0.42, "barrier_definition": "The bulk's HSE06 conduction edge, lined up on the electrostatic potential at the slab's middle atoms, less the slab's r²SCAN+rVV10 Fermi level. The range is the span of those atoms' line-ups. That span is between single sites of a thin, relaxed slab, and isn't the mean's error. In 173 test designs the innermost atoms alone moved the mean by at most about 0.25 eV.", "bulk_HSE06_and_r2SCAN_edges_seconds_on_16_CPUs": 1172, "crystals": ["WO₃ is indexed in P21/c, with a = 7.277 Å, b = 7.432 Å, c = 10.402 Å, β = 132.9°, as DFT relaxed it. It started from the Crystallography Open Database's entry 2106382, which PET-MAD relaxed first."], "structure_relaxed_by_PET_MAD": {"cell_angstrom": [[0.0, 7.432, 0.0], [-15.239, 0.0, 0.0], [0.0, 0.0, 35.858]], "elements": ["W", "W", "W", "W", "O", "O", "O", "O", "O", "O", "O", "O", "O", "O", "O", "O", "O", "O", "O", "O", "O", "O", "O", "O", "O", "O", "O", "O", "W", "W", "W", "W", "W", "W", "W", "W", "O", "O", "O", "O", "O", "O", "O", "O", "O", "O", "O", "O", "O", "O", "O", "O", "O", "O", "O", "O", "O", "O", "O", "O", "W", "W", "W", "W", "W", "W", "W", "W", "O", "O", "O", "O", "O", "O", "O", "O", "O", "O", "O", "O", "O", "O", "O", "O", "O", "O", "O", "O", "O", "O", "O", "O", "W", "W", "W", "W", "W", "W", "W", "W", "O", "O", "O", "O", "O", "O", "O", "O", "O", "O", "O", "O", "O", "O", "O", "O", "O", "O", "O", "O", "O", "O", "O", "O", "W", "W", "W", "W", "Pd", "Pd", "Pd", "Pd", "Pd", "Pd", "Pd", "Pd", "Pd", "Pd", "Pd", "Pd", "Pd", "Pd", "Pd", "Pd", "Pd", "Pd", "Pd", "Pd", "Pd", "Pd", "Pd", "Pd", "Pd", "Pd", "Pd", "Pd", "Pd", "Pd", "Pd", "Pd", "Pd", "Pd", "Pd", "Pd", "Pd", "Pd", "Pd", "Pd", "Pd", "Pd", "Pd", "Pd", "Pd", "Pd", "Pd", "Pd", "Pd", "Pd", "Pd", "Pd", "Pd", "Pd", "Pd", "Pd", "Pd", "Pd", "Pd", "Pd", "Pd", "Pd", "Pd", "Pd", "Pd", "Pd", "Pd", "Pd"], "positions_angstrom": [[-3.199, 3.783, 7.18], [-10.818, 3.783, 7.18], [-3.421, 0.087, 7.182], [-11.04, 0.087, 7.182], [-3.081, 5.615, 7.352], [-10.7, 5.615, 7.352], [-3.549, 0.102, 5.5], [-11.168, 0.102, 5.5], [-10.736, 3.643, 5.501], [-3.116, 3.643, 5.501], [-3.531, 1.896, 7.521], [-11.15, 1.896, 7.521], [-4.948, 3.947, 8.006], [-12.568, 3.947, 8.006], [-5.064, 7.19, 8.013], [-12.684, 7.19, 8.013], [-1.636, 0.184, 7.977], [-9.256, 0.184, 7.977], [-1.534, 3.516, 8.002], [-9.154, 3.516, 8.002], [-1.716, 5.498, 9.701], [-9.336, 5.498, 9.701], [-7.039, 3.962, 9.605], [-14.658, 3.962, 9.605], [-7.199, 7.054, 9.626], [-14.818, 7.054, 9.626], [-5.478, 1.789, 9.605], [-13.097, 1.789, 9.605], [-1.616, 7.284, 9.821], [-9.236, 7.284, 9.821], [-5.035, 3.512, 9.832], [-12.655, 3.512, 9.832], [-5.47, 7.227, 9.907], [-13.09, 7.227, 9.907], [-1.115, 3.585, 9.886], [-8.735, 3.585, 9.886], [-4.997, 5.517, 10.19], [-12.616, 5.517, 10.19], [-3.28, 3.38, 10.058], [-10.899, 3.38, 10.058], [-3.351, 0.192, 10.033], [-10.971, 0.192, 10.033], [-1.067, 1.796, 10.076], [-8.686, 1.796, 10.076], [-1.172, 7.16, 11.707], [-8.792, 7.16, 11.707], [-1.157, 3.978, 11.703], [-8.776, 3.978, 11.703], [-5.533, 3.433, 11.713], [-13.153, 3.433, 11.713], [-5.512, 0.277, 11.705], [-13.131, 0.277, 11.705], [-5.001, 5.64, 13.18], [-12.62, 5.64, 13.18], [-3.254, 0.377, 13.228], [-10.873, 0.377, 13.228], [-3.35, 3.508, 13.229], [-10.969, 3.508, 13.229], [-1.046, 1.931, 13.272], [-8.666, 1.931, 13.272], [-5.446, 3.93, 13.497], [-13.065, 3.93, 13.497], [-1.131, 0.16, 13.502], [-8.751, 0.16, 13.502], [-1.663, 3.876, 13.569], [-9.283, 3.876, 13.569], [-4.968, 0.214, 13.574], [-12.588, 0.214, 13.574], [-1.736, 5.644, 13.806], [-9.354, 5.645, 13.809], [-7.064, 7.241, 13.858], [-14.683, 7.241, 13.86], [-7.157, 4.078, 13.86], [-14.776, 4.078, 13.859], [-5.399, 1.925, 13.891], [-13.019, 1.923, 13.892], [-4.862, 4.004, 15.407], [-12.481, 4.001, 15.401], [-4.883, 7.177, 15.411], [-12.488, 7.162, 15.402], [-1.678, 0.267, 15.403], [-9.292, 0.273, 15.412], [-1.64, 3.457, 15.414], [-9.256, 3.461, 15.418], [-1.612, 5.537, 17.071], [-9.224, 5.548, 17.086], [-7.053, 3.876, 16.979], [-14.671, 3.863, 16.993], [-7.134, 7.215, 16.973], [-14.748, 7.204, 16.979], [-5.318, 1.845, 16.989], [-12.923, 1.831, 16.953], [-1.646, 7.35, 17.189], [-9.251, 7.367, 17.197], [-4.949, 3.621, 17.18], [-12.559, 3.598, 17.174], [-5.385, 7.317, 17.215], [-12.995, 7.296, 17.204], [-1.171, 3.61, 17.225], [-8.788, 3.626, 17.221], [-5.057, 5.556, 17.557], [-12.66, 5.543, 17.542], [-3.23, 3.499, 17.56], [-10.838, 3.494, 17.555], [-3.353, 0.161, 17.564], [-10.959, 0.163, 17.567], [-1.15, 1.811, 17.465], [-8.762, 1.826, 17.486], [-1.138, 7.221, 19.131], [-8.726, 7.234, 19.16], [-1.029, 3.915, 19.155], [-8.623, 3.955, 19.161], [-5.507, 3.464, 19.142], [-13.096, 3.418, 19.121], [-5.607, 0.306, 19.129], [-13.185, 0.305, 19.103], [-6.791, 5.641, 19.952], [-14.406, 5.608, 19.786], [-14.856, 7.234, 21.727], [-7.249, 7.369, 21.862], [-6.926, 3.834, 21.86], [-14.507, 3.855, 21.805], [-15.016, 1.9, 20.114], [-7.405, 1.917, 20.139], [-7.016, 3.819, 20.075], [-14.619, 3.818, 20.025], [-14.805, 0.087, 19.995], [-7.188, 0.092, 20.077], [-2.05, 8.019, 23.65], [-1.161, 12.839, 23.682], [-0.263, 10.241, 23.612], [-4.686, 8.442, 23.654], [-3.793, 13.273, 23.655], [-2.927, 10.651, 23.639], [-7.407, 8.853, 23.646], [-6.475, 6.242, 23.648], [-5.581, 11.038, 23.604], [-10.118, 9.301, 23.649], [-9.233, 6.665, 23.649], [-8.35, 11.451, 23.609], [-12.757, 9.797, 23.659], [-11.868, 7.166, 23.659], [-11.009, 11.954, 23.651], [-14.571, 7.65, 23.703], [-13.678, 12.438, 23.628], [-1.68, 9.573, 25.861], [-0.809, 6.937, 25.915], [0.097, 11.741, 25.906], [-4.4, 10.018, 25.868], [-3.492, 7.385, 25.906], [-2.603, 12.185, 25.904], [-7.086, 10.399, 25.871], [-6.179, 7.799, 25.907], [-5.309, 12.622, 25.861], [-9.752, 10.878, 25.865], [-8.873, 8.237, 25.899], [-7.977, 13.036, 25.893], [-12.455, 11.312, 25.905], [-11.563, 8.694, 25.903], [-10.658, 6.067, 25.895], [-14.248, 9.108, 25.888], [-13.354, 6.476, 25.875], [-1.375, 11.111, 28.111], [-0.479, 8.488, 28.111], [0.418, 5.865, 28.111], [-4.064, 11.548, 28.111], [-3.168, 8.925, 28.111], [-2.272, 6.302, 28.111], [-6.754, 11.985, 28.111], [-5.857, 9.362, 28.111], [-4.961, 6.739, 28.111], [-9.443, 12.423, 28.111], [-8.546, 9.799, 28.111], [-7.65, 7.176, 28.111], [-12.132, 12.86, 28.111], [-11.236, 10.237, 28.111], [-10.339, 7.613, 28.111], [-13.925, 10.674, 28.111], [-13.028, 8.051, 28.111], [-1.973, 7.905, 30.358], [-1.076, 12.714, 30.358], [-0.18, 10.091, 30.358], [-4.662, 8.342, 30.358], [-3.766, 13.151, 30.358], [-2.869, 10.528, 30.358], [-7.351, 8.779, 30.358], [-6.455, 6.156, 30.358], [-5.558, 10.965, 30.358], [-10.04, 9.216, 30.358], [-9.144, 6.593, 30.358], [-8.248, 11.402, 30.358], [-12.73, 9.654, 30.358], [-11.833, 7.03, 30.358], [-10.937, 11.84, 30.358], [-14.522, 7.468, 30.358], [-13.626, 12.277, 30.358]]}, "structure_relaxed_by_DFT": {"cell_angstrom": [[0.0, 7.432, 0.0], [-15.239, 0.0, 0.0], [0.0, 0.0, 35.858]], "elements": ["W", "W", "W", "W", "O", "O", "O", "O", "O", "O", "O", "O", "O", "O", "O", "O", "O", "O", "O", "O", "O", "O", "O", "O", "O", "O", "O", "O", "W", "W", "W", "W", "W", "W", "W", "W", "O", "O", "O", "O", "O", "O", "O", "O", "O", "O", "O", "O", "O", "O", "O", "O", "O", "O", "O", "O", "O", "O", "O", "O", "W", "W", "W", "W", "W", "W", "W", "W", "O", "O", "O", "O", "O", "O", "O", "O", "O", "O", "O", "O", "O", "O", "O", "O", "O", "O", "O", "O", "O", "O", "O", "O", "W", "W", "W", "W", "W", "W", "W", "W", "O", "O", "O", "O", "O", "O", "O", "O", "O", "O", "O", "O", "O", "O", "O", "O", "O", "O", "O", "O", "O", "O", "O", "O", "W", "W", "W", "W", "Pd", "Pd", "Pd", "Pd", "Pd", "Pd", "Pd", "Pd", "Pd", "Pd", "Pd", "Pd", "Pd", "Pd", "Pd", "Pd", "Pd", "Pd", "Pd", "Pd", "Pd", "Pd", "Pd", "Pd", "Pd", "Pd", "Pd", "Pd", "Pd", "Pd", "Pd", "Pd", "Pd", "Pd", "Pd", "Pd", "Pd", "Pd", "Pd", "Pd", "Pd", "Pd", "Pd", "Pd", "Pd", "Pd", "Pd", "Pd", "Pd", "Pd", "Pd", "Pd", "Pd", "Pd", "Pd", "Pd", "Pd", "Pd", "Pd", "Pd", "Pd", "Pd", "Pd", "Pd", "Pd", "Pd", "Pd", "Pd"], "positions_angstrom": [[-3.199, 3.783, 7.18], [-10.818, 3.783, 7.18], [-3.421, 0.087, 7.182], [-11.04, 0.087, 7.182], [-3.081, 5.615, 7.352], [-10.7, 5.615, 7.352], [-3.549, 0.102, 5.5], [-11.168, 0.102, 5.5], [-10.736, 3.643, 5.501], [-3.116, 3.643, 5.501], [-3.531, 1.896, 7.521], [-11.15, 1.896, 7.521], [-4.948, 3.947, 8.006], [-12.568, 3.947, 8.006], [-5.064, 7.19, 8.013], [-12.684, 7.19, 8.013], [-1.636, 0.184, 7.977], [-9.256, 0.184, 7.977], [-1.534, 3.516, 8.002], [-9.154, 3.516, 8.002], [-1.716, 5.498, 9.701], [-9.336, 5.498, 9.701], [-7.039, 3.962, 9.605], [-14.658, 3.962, 9.605], [-7.199, 7.054, 9.626], [-14.818, 7.054, 9.626], [-5.478, 1.789, 9.605], [-13.097, 1.789, 9.605], [-1.616, 7.284, 9.821], [-9.236, 7.284, 9.821], [-5.035, 3.512, 9.832], [-12.655, 3.512, 9.832], [-5.47, 7.227, 9.907], [-13.09, 7.227, 9.907], [-1.115, 3.585, 9.886], [-8.735, 3.585, 9.886], [-4.997, 5.517, 10.19], [-12.616, 5.517, 10.19], [-3.28, 3.38, 10.058], [-10.899, 3.38, 10.058], [-3.351, 0.192, 10.033], [-10.971, 0.192, 10.033], [-1.067, 1.796, 10.076], [-8.686, 1.796, 10.076], [-1.172, 7.16, 11.707], [-8.792, 7.16, 11.707], [-1.157, 3.978, 11.703], [-8.776, 3.978, 11.703], [-5.533, 3.433, 11.713], [-13.153, 3.433, 11.713], [-5.512, 0.277, 11.705], [-13.131, 0.277, 11.705], [-5.001, 5.64, 13.18], [-12.62, 5.64, 13.18], [-3.254, 0.377, 13.228], [-10.873, 0.377, 13.228], [-3.35, 3.508, 13.229], [-10.969, 3.508, 13.229], [-1.046, 1.931, 13.272], [-8.666, 1.931, 13.272], [-5.446, 3.93, 13.497], [-13.065, 3.93, 13.497], [-1.131, 0.16, 13.502], [-8.751, 0.16, 13.502], [-1.663, 3.876, 13.569], [-9.283, 3.876, 13.569], [-4.968, 0.214, 13.574], [-12.588, 0.214, 13.574], [-1.74, 5.655, 13.782], [-9.359, 5.656, 13.785], [-7.058, 7.23, 13.84], [-14.678, 7.229, 13.842], [-7.164, 4.09, 13.841], [-14.783, 4.09, 13.84], [-5.41, 1.935, 13.875], [-13.032, 1.932, 13.875], [-4.878, 4.017, 15.386], [-12.502, 4.011, 15.382], [-4.871, 7.183, 15.386], [-12.481, 7.174, 15.381], [-1.664, 0.286, 15.38], [-9.28, 0.295, 15.386], [-1.646, 3.474, 15.394], [-9.263, 3.477, 15.394], [-1.648, 5.57, 17.03], [-9.262, 5.579, 17.04], [-7.059, 3.942, 16.981], [-14.682, 3.918, 17.017], [-7.132, 7.212, 16.967], [-14.743, 7.219, 17.009], [-5.341, 1.864, 16.938], [-12.944, 1.852, 16.922], [-1.668, 7.406, 17.196], [-9.263, 7.422, 17.201], [-4.941, 3.649, 17.188], [-12.543, 3.628, 17.186], [-5.39, 7.354, 17.212], [-12.988, 7.337, 17.212], [-1.184, 3.67, 17.229], [-8.793, 3.688, 17.22], [-5.016, 5.575, 17.518], [-12.616, 5.561, 17.501], [-3.224, 3.494, 17.556], [-10.825, 3.484, 17.549], [-3.371, 0.235, 17.558], [-10.97, 0.238, 17.559], [-1.148, 1.84, 17.428], [-8.744, 1.853, 17.439], [-1.184, 7.236, 19.098], [-8.759, 7.246, 19.12], [-1.084, 3.941, 19.146], [-8.666, 3.978, 19.145], [-5.48, 3.479, 19.103], [-13.051, 3.462, 19.092], [-5.58, 0.314, 19.113], [-13.128, 0.292, 19.103], [-6.809, 5.645, 19.859], [-14.434, 5.613, 19.683], [-14.938, 7.266, 21.651], [-7.305, 7.376, 21.801], [-6.93, 3.845, 21.799], [-14.511, 3.864, 21.728], [-14.984, 1.905, 19.963], [-7.4, 1.927, 20.042], [-7.027, 3.81, 20.024], [-14.633, 3.802, 19.967], [-14.804, 0.06, 19.926], [-7.194, 0.082, 20.03], [-2.04, 8.029, 23.614], [-1.156, 12.845, 23.643], [-0.256, 10.243, 23.57], [-4.687, 8.463, 23.614], [-3.8, 13.279, 23.6], [-2.922, 10.654, 23.589], [-7.397, 8.888, 23.589], [-6.47, 6.273, 23.585], [-5.578, 11.064, 23.562], [-10.113, 9.314, 23.602], [-9.235, 6.675, 23.611], [-8.35, 11.474, 23.567], [-12.762, 9.798, 23.617], [-11.883, 7.17, 23.597], [-11.015, 11.962, 23.595], [-14.566, 7.665, 23.628], [-13.685, 12.446, 23.572], [-1.686, 9.574, 25.81], [-0.803, 6.938, 25.849], [0.101, 11.739, 25.842], [-4.397, 10.019, 25.815], [-3.488, 7.379, 25.844], [-2.6, 12.184, 25.843], [-7.084, 10.409, 25.811], [-6.179, 7.802, 25.84], [-5.3, 12.624, 25.804], [-9.757, 10.882, 25.809], [-8.871, 8.24, 25.833], [-7.976, 13.039, 25.825], [-12.452, 11.314, 25.837], [-11.559, 8.687, 25.841], [-10.665, 6.067, 25.832], [-14.249, 9.11, 25.828], [-13.354, 6.484, 25.814], [-1.37, 11.1, 28.037], [-0.473, 8.477, 28.037], [0.423, 5.854, 28.037], [-4.059, 11.537, 28.037], [-3.163, 8.914, 28.037], [-2.266, 6.291, 28.037], [-6.748, 11.975, 28.037], [-5.852, 9.351, 28.037], [-4.955, 6.728, 28.037], [-9.437, 12.412, 28.037], [-8.541, 9.789, 28.037], [-7.645, 7.165, 28.037], [-12.127, 12.849, 28.037], [-11.23, 10.226, 28.037], [-10.334, 7.603, 28.037], [-13.919, 10.663, 28.037], [-13.023, 8.04, 28.037], [-1.967, 7.894, 30.284], [-1.071, 12.703, 30.284], [-0.175, 10.08, 30.284], [-4.657, 8.331, 30.284], [-3.76, 13.14, 30.284], [-2.864, 10.517, 30.284], [-7.346, 8.768, 30.284], [-6.449, 6.145, 30.284], [-5.553, 10.954, 30.284], [-10.035, 9.206, 30.284], [-9.139, 6.582, 30.284], [-8.242, 11.392, 30.284], [-12.724, 9.643, 30.284], [-11.828, 7.02, 30.284], [-10.931, 11.829, 30.284], [-14.517, 7.457, 30.284], [-13.621, 12.266, 30.284]]}, "notes_on_the_results": {"warnings": ["The ceramic's top, from which the height is taken, is at its highest O, and 0.23 Å above the bare face's. Of the atoms in its outer 1 Å, 3 of 4 O have risen by 0.16 to 0.23 Å. The rest have kept their heights within 0.1 Å."]}, "run_times": ["search of a film's placings with PET-MAD (196 atoms): 169 s on 16 vCPUs (Intel Xeon).", "r²SCAN+rVV10 relaxation of a slab, 5 runs (68 to 196 atoms): 67 to 1,638 s each on 16 vCPUs (AMD EPYC, Intel Xeon).", "r²SCAN+rVV10 levels of a slab (196 atoms): 293 s on 16 vCPUs (AMD EPYC)."]}